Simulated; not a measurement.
{"formula": "CaPd3B", "space_group": "P2_1/m", "property": "relaxed structure and formation energy", "method": {"name": "r²SCAN", "program": "dft", "known_error": "On alloys and other crystals with few anions or none in our tests, it missed measured formation enthalpies by 0.05 eV per atom and volumes by 1.5% on average. Its competing phases and elements may have used any of our builds. Put on one zero, their energies agreed within 0.13 meV per atom in nine of ten, but about one magnetic run in fifty ended in another state."}, "notes": ["A learned potential took the relaxation's first steps, and DFT finished it. No distortion of lower symmetry was looked for, except any that an order of spins or orbitals brings, so the crystal may be unstable against one.", "The hull is built from a list of measured and predicted phases of these elements, in the same method. Most of those were relaxed by a learned potential and then loosely by DFT, which in a few left the potential's cell as it was.", "In our tests the cohesive energies of 22 transition metals missed by 0.4 eV per atom on average, and a compound carries its elements' errors in proportion.", "The states at the Fermi level are averaged over about 0.1 eV.", "A label such as Pd1 counts that element's sites, in the structure's order.", "The formation energy is relative to fcc Ca, fcc Pd (ferromagnetic in r²SCAN, unlike the real metal; the moments lower that metal by about 10 meV per Pd atom) and α-rhombohedral B."], "values": {"formation_energy_eV_per_atom": -0.58, "energy_above_hull_meV_per_atom": 70, "cohesive_energy_eV_per_atom": 4.69, "band_gap_eV": 0.0, "states_at_fermi_level_per_eV_per_atom": 0.23, "unenhanced_sommerfeld_coefficient_mJ_per_K2_per_mol_of_atoms": 0.54, "density_g_per_cm3": 7.89, "volume_Å3_per_atom": 15.59, "magnetic_order": "none", "dimensions_of_bonding": 3, "is_polar": false, "nearest_neighbours_Å": {"Pd–B": 2.06, "Ca–Pd": 2.84}, "neighbours": {"Ca": "12 Pd at 2.84 to 3.14 Å and 2 B at 2.88 and 3.09 Å [3 more B at 3.49 to 3.55 Å]", "Pd1": "1 B at 2.06 Å, 4 Ca (1 at 2.84, 1 at 2.86 and 2 at 3.01 Å) and 4 Pd (2 at 2.87 and 2 at 2.91 Å)", "Pd2": "2 B at 2.11 and 2.13 Å (97° apart), 7 Pd at 2.80 to 3.15 Å and 4 Ca at 3.03 to 3.14 Å", "B": "5 Pd (1 at 2.06, 2 at 2.11 and 2 at 2.13 Å) and 2 Ca at 2.88 and 3.09 Å"}, "shortest_distances_of_other_pairs_Å": {"Ca–Ca": 3.99}, "lowest_mixture_of_other_formulas": [{"formula": "Ca2Pd6B", "space_group": "Fm-3m", "share_of_atoms": 0.836, "formation_energy_eV_per_atom": -0.699, "structure_is_from": "Alexandria"}, {"formula": "CaB6", "space_group": "Pm-3m", "share_of_atoms": 0.1, "formation_energy_eV_per_atom": -0.477, "structure_is_from": "the Materials Project"}, {"formula": "Pd2B", "space_group": "Pnnm", "share_of_atoms": 0.064, "formation_energy_eV_per_atom": -0.277, "structure_is_from": "the Materials Project"}], "energy_above_that_mixture_meV_per_atom": 70}, "structure": {"cell": {"a": 5.286, "b": 5.981, "c": 5.521, "beta": 116.77}, "sites": [["Ca", "2e", 0.2288, 0.25, 0.2361], ["Pd", "2e", 0.7644, 0.25, 0.7025], ["Pd", "4f", 0.2596, 0.0049, 0.7475], ["B", "2e", 0.5748, 0.25, 0.9566]], "relaxed_in": "r²SCAN", "before_relaxation": {"source": "a calculated one from the Open Quantum Materials Database", "space_group": "P2_1/m", "cell": {"a": 5.344, "b": 6.017, "c": 5.538, "beta": 116.58}, "sites": [["Ca", "2e", 0.2317, 0.25, 0.2388], ["Pd", "2e", 0.7665, 0.25, 0.7059], ["Pd", "4f", 0.2585, 0.004, 0.7486], ["B", "2e", 0.571, 0.25, 0.9544]]}}, "notes_on_the_results": {"notes": ["Another structure of this formula, one from the Materials Project in space group Pm-3m, lies 21 meV per atom above the crystal.", "No lower state came from starting with parallel spins."]}, "run_times": {"relaxation_and_ground_state": ["The learned potential PET-MAD, first guess at the structure, which DFT may not use (10 atoms): 17 s on 4 vCPUs (AMD EPYC).", "r²SCAN single point, 2 runs (10 atoms): 11 s (210 k-points, light settings) and 12 s (60 k-points, spin-polarised) on 4 vCPUs (AMD EPYC).", "r²SCAN single point, 3 runs (10 atoms): from 8 s (210 k-points, spin-polarised, light settings) to 12 s (576 k-points) on 16 vCPUs (AMD EPYC), summing to 32 s.", "r²SCAN relaxation (10 atoms, 240 k-points, 9 steps): 18 s on 16 vCPUs (AMD EPYC).", "r²SCAN single point with band energies (10 atoms, 300 k-points, bands at 415 k-points): 19 s on 16 vCPUs (AMD EPYC).", "Together these used 21 vCPU-minutes."]}}